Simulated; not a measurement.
{"formula": "V2CAs", "space_group": "P6_3/mmc", "property": "orbital make-up of the electronic states", "method": {"name": "r²SCAN, with Löwdin's projections of the states", "program": "our DFT code", "known_error": "In our tests on 61 crystals, our DFT code and VASP agreed within 0.05 eV on a centre and 1 point on a share nine times in ten, but another choice of orbitals often changes a share by 10 to 60% of itself, and typically moves a centre by 0.1 eV, or by 0.3 for an early metal's d and 0.7 for a metal's p."}, "notes": ["Our DFT code projects the states on free atoms' orbitals, made orthogonal by Löwdin's method, and our own script averages over energy, so counts and shares are approximate.", "A shell's centre is the mean energy of the middle 80% of its filled states, over all its element's atoms, and its marks are the means around their 10% and 90% points. Its count includes its share of the bonds, so a formally empty shell has one too.", "Energies are from the Fermi level, and states are counted down to −17 eV. A shell may have gaps between its marks, so its centre is a mean and needn't be a level. Weight in a distant band can pull a mark far out, and the centre too.", "Densities of states are of both spins, and are converged to about 5%, except beside narrow peaks and in dips. Those at the Fermi level are averaged over about 0.1 eV, so beside a steep edge they take in its tail.", "The rest of the states lies in shells that aren't named, such as most elements' outer s, or in no orbital, as between the atoms. Most metals' empty p shells aren't projected on, so their neighbours' counts and shares take in part of that weight."], "values": {"filled_shells": {"V 3d": {"electrons_per_atom": 3.9, "centre_eV": -2.99, "lower_mark_eV": -7.2, "upper_mark_eV": -0.6}, "C 2p": {"electrons_per_atom": 3.3, "centre_eV": -4.62, "lower_mark_eV": -6.3, "upper_mark_eV": -3.1}, "As 4s": {"electrons_per_atom": 1.6, "centre_eV": -12.04, "lower_mark_eV": -13.9, "upper_mark_eV": -8.3}, "As 4p": {"electrons_per_atom": 3.6, "centre_eV": -4.3, "lower_mark_eV": -7.3, "upper_mark_eV": -1.5}}, "states_at_the_fermi_level_per_eV_per_atom": 0.59, "mean_states_per_eV_per_atom_in_ranges_from_the_fermi_level": {"−1.5 to 0 eV": 0.47, "−0.3 to 0 eV": 0.46, "0 to 0.3 eV": 0.62, "0 to 1.5 eV": 1.0}, "shares_at_the_fermi_level_percent": {"V 3d": 88, "As 4p": 6, "C 2p": 3, "As 4s": 1, "the rest": 2}, "states_at_the_fermi_level_per_eV_per_atom_of_its_element": {"V 3d": 1.03, "C 2p": 0.067, "As 4s": 0.019, "As 4p": 0.14}}, "structure": {"cell": {"a": 3.11, "c": 11.244}, "sites": [["V", "4f", "1/3", "2/3", 0.5915], ["C", "2a", 0, 0, 0], ["As", "2c", "1/3", "2/3", 0.25]], "relaxed_in": "r²SCAN", "starting_structure": "a calculated one from the Materials Project"}, "ground_state": {"method": "r²SCAN", "program": "our DFT code", "energy_above_hull_meV_per_atom": 12, "magnetic_order": "none"}, "notes_on_the_results": {"notes": ["Within 1.5 eV of the Fermi level the density of states, per eV and atom and averaged over about 0.1 eV, is highest (1.68) at +0.95 eV. Within 1.5 eV of the Fermi level it is lowest (0.27) at −0.60 eV."]}, "run_times": {"this_property": ["Our DFT code, r²SCAN single point with density of states (8 atoms, 676 k-points, 3,456-point k-mesh for the density of states): 20 s on 4 vCPUs (AMD EPYC)."]}}